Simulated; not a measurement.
{"formula": "InSnAsSe", "space_group": "P3m1", "property": "orbital make-up of the electronic states", "method": {"name": "r²SCAN+rVV10, with Löwdin's projections of the states", "program": "our DFT code", "known_error": "In our tests on 61 crystals, our DFT code and VASP agreed within 0.05 eV on a centre and 1 point on a share nine times in ten, but another choice of orbitals often changes a share by 10 to 60% of itself, and typically moves a centre by 0.1 eV, or by 0.3 for an early metal's d and 0.7 for a metal's p."}, "notes": ["Our DFT code projects the states on free atoms' orbitals, made orthogonal by Löwdin's method, and our own script averages over energy, so counts and shares are approximate.", "A shell's centre is the mean energy of the middle 80% of its filled states, over all its element's atoms, and its marks are the means around their 10% and 90% points. Its count includes its share of the bonds, so a formally empty shell has one too.", "Energies are from the valence-band top, and states are counted down to −17 eV. A shell may have gaps between its marks, so its centre is a mean and needn't be a level. Weight in a distant band can pull a mark far out, and the centre too.", "The shares of the highest filled and the lowest empty state are means over any states that are degenerate with them. Those within 0.3 eV can differ, since a flatter band nearby can outweigh that state.", "The rest of the states lies in shells that aren't named, such as most elements' outer s, or in no orbital, as between the atoms.", "These states are calculated without spin–orbit coupling, which would split In 5p, Se 4p and Sn 5p."], "caution": "Some of these results are doubtful; see the notes after them.", "structure": {"cell": {"a": 4.059, "c": 8.163}, "sites": [["In", "1a", 0, 0, 0], ["Sn", "1a", 0, 0, 0.3441], ["As", "1b", "1/3", "2/3", 0.4923], ["Se", "1c", "2/3", "1/3", 0.8485]], "relaxed_in": "r²SCAN+rVV10", "starting_structure": "a calculated one from the Alexandria database"}, "values": {"filled_shells": {"In 5s": {"electrons_per_atom": 1.1, "centre_eV": -6.31, "lower_mark_eV": -10.9, "upper_mark_eV": -2.7}, "In 5p": {"electrons_per_atom": 1.6, "centre_eV": null, "lower_mark_eV": null, "upper_mark_eV": -2.0}, "Sn 5s": {"electrons_per_atom": 1.3, "centre_eV": -7.98, "lower_mark_eV": -12.1, "upper_mark_eV": -4.8}, "Sn 5p": {"electrons_per_atom": 2.4, "centre_eV": null, "lower_mark_eV": null, "upper_mark_eV": -1.5}, "As 4s": {"electrons_per_atom": 1.7, "centre_eV": -10.67, "lower_mark_eV": -12.4, "upper_mark_eV": -4.6}, "As 4p": {"electrons_per_atom": 3.5, "centre_eV": -2.91, "lower_mark_eV": -6.6, "upper_mark_eV": -1.3}, "Se 4p": {"electrons_per_atom": 4.5, "centre_eV": -3.59, "lower_mark_eV": -6.3, "upper_mark_eV": -1.9}}, "shares_within_0.3_eV_of_the_valence_band_top_percent": {"Se 4p": 34, "As 4p": 30, "Sn 5p": 14, "In 5s": 8, "In 5p": 7, "As 4s": 4, "Sn 5s": 1, "the rest": 3}, "shares_within_0.3_eV_of_the_conduction_band_bottom_percent": {"As 4p": 35, "In 5p": 16, "In 5s": 11, "Sn 5s": 9, "Se 4p": 8, "Sn 5p": 5, "As 4s": 4, "the rest": 11}, "shares_of_the_highest_filled_state_percent": {"Se 4p": 38, "As 4p": 25, "Sn 5p": 15, "In 5s": 7, "In 5p": 6, "As 4s": 6, "Sn 5s": 1, "the rest": 2}, "shares_of_the_lowest_empty_state_percent": {"As 4p": 48, "In 5p": 22, "In 5s": 7, "Sn 5s": 6, "Se 4p": 2, "Sn 5p": 2, "As 4s": 1, "the rest": 13}}, "ground_state": {"method": "r²SCAN+rVV10", "program": "our DFT code", "energy_above_hull_meV_per_atom": 67, "magnetic_order": "none"}, "notes_on_the_results": {"notes": ["Part of In 5p lies far down, among the s bands, which pull its lower mark down to −13.6 eV, and can pull its centre too, which comes out at −5.24 eV, so neither is given as a value.", "Part of Sn 5p lies far down, among the s bands, which pull its lower mark down to −10.4 eV, and can pull its centre too, which comes out at −3.83 eV, so neither is given as a value.", "At the conduction-band bottom the band is so light that few k-points lie near it, so the shares within 0.3 eV of it may be off by 10 points.", "The remaining notes are on the crystal's structure and ground state.", "In r²SCAN+rVV10, a gap as narrow as this crystal's is often half the real one, or less."]}, "run_times": {"this_property": ["Our DFT code, r²SCAN+rVV10 single point with density of states (4 atoms, 256 k-points, 1,792-point k-mesh for the density of states): 28 s on 4 vCPUs (AMD EPYC)."]}}